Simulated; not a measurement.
{"material": "amorphous SiO₂/largely crystalline HfO₂ with an oxide layer of 50% Sm and 50% Ti", "family": "dipole layers between amorphous silica and largely crystalline hafnia", "design": {"dopant": "Ti", "codopant": "Sm", "share": 50}, "added_cations_1e14_per_cm2": {"Sm": 3.63, "Ti": 3.63}, "method": "Learned potentials made this structure. NEP89 quenched the two films, and PET-MAD relaxed them, and then, with every mass set to 25 u, melted the middle of the stack at 5000 K, held it at 3200 K for 4.5 ps, cooled it to 1400 K in 9 ps and then to 100 K, and relaxed it. r²SCAN in our DFT code at 500 eV (PAW, Γ point, dipole correction) then relaxed it for up to 12 steps, towards 0.12 eV/Å. Atoms tagged 0 stayed where the potentials put them, and those tagged 2 moved as one body. The undoped stacks' and crystalline oxides' values were calculated beforehand in our DFT code, with the same PAW files. A threshold shift is the vacuum step of a blank, which is the same stack with a layer of HfO₂, less this stack's. The learned potential is poor for open 4f shells, so it melted Y in place of Sm, and only the DFT relaxation tells the two apart. There Sm is trivalent, with its 4f electrons held in the core, so their levels are left out of the gap.", "check_against_measurements": "This method missed its check: for six elements, differences between mean shifts were 0.32 V off, where 0.25 was allowed and predicting no change gives 0.44. That supports a large change's direction, and not its size. The other quantities are unchecked. No measured shift was compared for Sm. Measured with Ti alone, in other stacks: about +0.25 V for 1 nm of its oxide (Maeng et al., Applied Physics Letters 96, 082905, 2010).", "limits": "There is no silicon channel, gate metal or fixed charge, and the layer was put at the interface by hand. The potentials have no explicit long-range electrostatics. PET-MAD's energies favour large dipoles more than r²SCAN's do, so it probably exaggerates differences between layers. The slab's free faces can set its gap. The melt's height is fixed by an assumed volume for each oxide, which the added thickness mostly repeats.", "note": "This is one small glass. Its step scatters from glass to glass by 0.6 to 1.2 V, depending on the layer, so only the mean of many is a prediction. A state's shares are as our DFT code divides it among the atoms, and another division would give other shares.", "caution": "Some of these results are doubtful; see the notes after them.", "zero_of_the_shifts": "The blank only adds HfO₂ to HfO₂, which should shift nothing, yet its vacuum step lies 0.26 ± 0.05 V from that of the stack with no layer, for an unknown cause. So the zero of these shifts is unsure by about that much, and those from the blank were mostly more negative than the measured ones. This layer's mean shift is negative from the blank and positive from the stack with no layer, so the calculation doesn't show which way it moves a threshold.", "threshold_shift_of_all_cells_V": {"mean": -0.202, "standard_error": 0.065, "cells": 126, "mean_from_the_stack_with_no_layer": 0.062}, "r2SCAN": {"vacuum_step_hafnia_less_silica_eV": -1.957, "slab_gap_eV": 2.688, "highest_filled_state_shares": {"Si": 0.02, "O": 0.96, "Hf": 0.01, "Ti": 0.0, "Sm": 0.01}, "lowest_empty_state_shares": {"Si": 0.02, "O": 0.2, "Hf": 0.01, "Ti": 0.77, "Sm": 0.01}, "threshold_shift_V": 0.449, "largest_force_left_eV_per_angstrom": 0.087, "dopants": {"Sm": {"effective_coordination_number": 5.27, "oxygen_bond_angstrom": 2.333, "share_of_its_oxygens_on_Si": 0.65, "share_of_its_oxygens_on_Hf": 0.35}, "Ti": {"effective_coordination_number": 4.54, "oxygen_bond_angstrom": 1.88, "share_of_its_oxygens_on_Si": 0.44, "share_of_its_oxygens_on_Hf": 0.44}}, "Si_O_Si_bridges": 38, "oxygens_on_one_Si": 20, "O_O_bonds": 0}, "structure_from_the_learned_potentials": {"cell_angstrom": [10.5, 10.5, 29.0], "elements": "Si O O O O O O Si O Si O O Si O Si Si O O O O O O O Si O Si Si Si O Si O O Si O Si O O O Si Si O O O O O O Si Si O O O O O O Si Si O O O O O Si Si O O O O Si O Si O Si O Hf Hf O Hf Hf Hf O O Hf Hf O O Hf Hf O Hf O O O O O O O Hf O Hf Hf O O O Hf O O O O O O Hf O O Hf O O O Hf O O O Hf O O O Hf O Hf O O O O O O O Hf Hf O Hf Hf O O O O O Ti O Ti Sm Sm O O O O O O Ti O O O Sm O O O Ti Sm", "tags": "0001010101010001011001101010100111000001011010011110001100101100101111101222212122212212112121222111122122112211111112222221122111212121122121111111111111111111111111", "positions_angstrom": [[4.192, 7.309, 6.212], [10.113, 2.678, 6.888], [5.676, 0.878, 5.09], [7.855, 4.475, 16.272], [7.445, 2.252, 6.595], [5.278, 0.291, 17.838], [2.158, 2.069, 6.366], [8.186, 10.442, 15.018], [2.629, 6.923, 5.984], [5.568, 1.42, 16.659], [1.363, 6.406, 8.312], [2.406, 8.247, 9.908], [7.486, 5.762, 8.546], [6.693, 7.176, 8.433], [5.198, 10.013, 5.909], [9.45, 1.383, 10.213], [8.448, 8.192, 6.345], [7.664, 5.428, 10.116], [8.436, 7.841, 10.877], [10.499, 6.681, 5.945], [5.989, 3.708, 5.222], [2.903, 2.157, 10.996], [10.45, 8.441, 9.21], [3.377, 1.341, 7.162], [1.158, 4.68, 12.512], [1.363, 6.176, 6.684], [0.445, 8.884, 14.912], [5.959, 2.256, 5.972], [9.511, 9.536, 14.522], [1.162, 3.162, 7.048], [6.44, 9.789, 6.93], [9.021, 5.808, 12.469], [1.087, 7.368, 9.592], [9.358, 10.314, 10.839], [8.837, 1.728, 7.192], [5.156, 6.067, 5.852], [8.263, 9.516, 8.748], [6.666, 4.734, 7.592], [5.213, 7.354, 9.05], [6.727, 5.648, 16.456], [4.788, 8.552, 5.306], [4.987, 0.772, 12.465], [4.343, 6.343, 10.022], [4.737, 2.256, 7.072], [5.536, 5.629, 15.438], [1.644, 3.34, 8.603], [6.424, 5.077, 5.998], [5.502, 0.01, 13.828], [5.215, 0.856, 15.178], [0.737, 2.496, 14.066], [3.92, 1.689, 20.131], [8.926, 6.031, 7.863], [8.643, 1.626, 8.8], [3.774, 10.405, 6.578], [3.427, 1.258, 12.288], [7.874, 6.408, 11.45], [4.245, 7.67, 7.809], [7.83, 5.786, 5.497], [5.011, 8.608, 10.128], [1.404, 4.589, 6.361], [0.652, 6.693, 10.985], [9.121, 8.952, 9.96], [8.938, 6.659, 6.352], [8.978, 0.225, 6.58], [4.558, 9.182, 13.986], [2.813, 1.052, 8.659], [9.174, 2.193, 11.551], [1.997, 2.063, 9.61], [0.573, 1.433, 9.989], [3.712, 7.754, 10.692], [6.542, 6.628, 12.263], [8.029, 9.513, 7.138], [2.46, 9.517, 18.296], [9.392, 1.641, 23.484], [4.144, 9.474, 22.383], [0.646, 8.035, 23.907], [5.893, 1.639, 23.484], [7.63, 3.457, 18.18], [9.392, 6.89, 23.482], [4.197, 9.67, 20.178], [2.394, 8.358, 22.09], [7.642, 9.477, 22.386], [2.394, 6.887, 23.48], [2.442, 6.979, 17.942], [0.64, 5.595, 23.849], [0.643, 4.224, 22.381], [9.356, 5.933, 19.764], [7.638, 5.597, 23.856], [2.322, 0.478, 19.737], [9.0, 2.11, 18.858], [7.644, 2.789, 23.91], [0.72, 6.985, 19.94], [5.894, 3.11, 22.094], [0.656, 1.638, 20.047], [7.644, 8.039, 23.91], [4.143, 8.036, 23.908], [7.642, 4.227, 22.384], [2.286, 1.826, 18.155], [7.825, 8.454, 17.903], [5.744, 0.669, 19.764], [7.546, 10.13, 19.991], [2.393, 3.107, 22.089], [4.141, 2.786, 23.908], [1.877, 6.167, 15.946], [7.638, 0.348, 23.858], [9.381, 0.388, 21.899], [4.396, 2.575, 16.8], [6.027, 2.567, 19.179], [0.646, 2.786, 23.908], [2.389, 0.383, 21.898], [2.349, 5.753, 19.753], [7.647, 7.204, 19.844], [4.026, 7.036, 20.016], [0.484, 3.128, 18.656], [9.467, 7.248, 18.192], [0.656, 4.473, 20.287], [0.27, 5.69, 14.821], [0.644, 9.474, 22.382], [9.392, 8.362, 22.095], [5.888, 0.387, 21.898], [0.64, 0.345, 23.851], [4.143, 4.225, 22.381], [2.39, 5.633, 21.897], [9.64, 9.733, 18.189], [7.586, 4.623, 20.182], [5.894, 6.887, 23.483], [5.887, 5.636, 21.896], [5.991, 6.115, 19.812], [0.343, 2.869, 16.666], [0.672, 9.626, 20.232], [4.144, 0.344, 23.854], [5.699, 8.011, 18.377], [5.894, 8.36, 22.095], [4.168, 4.545, 20.17], [9.381, 5.637, 21.897], [3.945, 3.093, 18.706], [9.477, 0.42, 19.775], [9.393, 3.112, 22.095], [2.393, 1.638, 23.481], [0.677, 8.356, 18.42], [4.143, 5.594, 23.853], [8.79, 1.422, 14.686], [2.286, 4.343, 18.297], [9.478, 4.545, 18.338], [1.599, 10.059, 14.867], [0.279, 6.193, 12.727], [3.213, 2.191, 13.599], [3.983, 8.361, 18.762], [4.966, 6.587, 13.66], [10.233, 0.983, 13.018], [7.013, 2.075, 16.819], [2.974, 7.299, 14.844], [0.852, 8.067, 13.522], [7.418, 7.095, 16.558], [2.547, 4.334, 15.317], [6.157, 5.152, 18.0], [2.568, 3.984, 13.463], [2.503, 10.406, 12.416], [7.681, 9.863, 16.418], [0.622, 8.028, 16.264], [2.197, 2.042, 15.786], [3.9, 4.888, 12.908], [7.071, 10.142, 13.832], [3.383, 7.682, 12.252], [2.748, 8.901, 13.566], [9.647, 3.664, 15.1]]}, "structure_after_r2SCAN": {"cell_angstrom": [10.5, 10.5, 29.0], "elements": "Si O O O O O O Si O Si O O Si O Si Si O O O O O O O Si O Si Si Si O Si O O Si O Si O O O Si Si O O O O O O Si Si O O O O O O Si Si O O O O O Si Si O O O O Si O Si O Si O Hf Hf O Hf Hf Hf O O Hf Hf O O Hf Hf O Hf O O O O O O O Hf O Hf Hf O O O Hf O O O O O O Hf O O Hf O O O Hf O O O Hf O O O Hf O Hf O O O O O O O Hf Hf O Hf Hf O O O O O Ti O Ti Sm Sm O O O O O O Ti O O O Sm O O O Ti Sm", "tags": "0001010101010001011001101010100111000001011010011110001100101100101111101222212122212212112121222111122122112211111112222221122111212121122121111111111111111111111111", "positions_angstrom": [[4.192, 7.309, 6.212], [10.113, 2.678, 6.888], [5.676, 0.878, 5.09], [7.592, 4.706, 16.093], [7.445, 2.252, 6.595], [5.142, 0.433, 17.648], [2.158, 2.069, 6.366], [8.024, 10.472, 14.826], [2.629, 6.923, 5.984], [5.435, 1.561, 16.468], [1.363, 6.406, 8.312], [2.396, 8.325, 9.822], [7.486, 5.762, 8.546], [6.693, 7.176, 8.433], [5.198, 10.013, 5.909], [9.428, 1.386, 10.199], [8.448, 8.192, 6.345], [7.68, 5.389, 10.099], [8.536, 7.781, 10.846], [10.499, 6.681, 5.945], [5.989, 3.708, 5.222], [2.839, 2.21, 10.973], [10.456, 8.477, 9.133], [3.377, 1.341, 7.162], [1.232, 4.745, 12.444], [1.363, 6.176, 6.684], [0.255, 8.86, 14.827], [5.959, 2.256, 5.972], [9.311, 9.476, 14.462], [1.162, 3.162, 7.048], [6.44, 9.789, 6.93], [9.07, 5.674, 12.42], [1.091, 7.418, 9.539], [9.353, 10.301, 10.813], [8.837, 1.728, 7.192], [5.156, 6.067, 5.852], [8.263, 9.516, 8.748], [6.666, 4.734, 7.592], [5.213, 7.354, 9.05], [6.436, 5.832, 16.328], [4.788, 8.552, 5.306], [4.863, 0.733, 12.303], [4.31, 6.382, 10.037], [4.737, 2.256, 7.072], [5.162, 5.722, 15.419], [1.644, 3.34, 8.603], [6.424, 5.077, 5.998], [5.395, 0.045, 13.686], [5.191, 0.979, 14.981], [0.63, 2.528, 13.896], [3.678, 1.966, 19.896], [8.926, 6.031, 7.863], [8.643, 1.626, 8.8], [3.774, 10.405, 6.578], [3.315, 1.257, 12.227], [7.956, 6.356, 11.414], [4.245, 7.67, 7.809], [7.83, 5.786, 5.497], [5.01, 8.63, 10.113], [1.404, 4.589, 6.361], [0.669, 6.744, 10.932], [9.141, 8.943, 9.93], [8.938, 6.659, 6.352], [8.978, 0.225, 6.58], [4.421, 9.257, 13.964], [2.813, 1.052, 8.659], [9.143, 2.19, 11.529], [1.966, 2.058, 9.585], [0.556, 1.406, 9.975], [3.671, 7.82, 10.638], [6.659, 6.63, 12.254], [8.029, 9.513, 7.138], [2.17, 9.837, 18.092], [9.113, 1.902, 23.277], [3.865, 9.736, 22.176], [0.366, 8.297, 23.7], [5.614, 1.9, 23.277], [7.389, 3.689, 17.98], [9.113, 7.152, 23.276], [3.909, 9.951, 19.99], [2.115, 8.619, 21.883], [7.363, 9.738, 22.179], [2.115, 7.148, 23.273], [2.316, 7.31, 17.844], [0.361, 5.856, 23.642], [0.364, 4.485, 22.174], [9.06, 6.196, 19.572], [7.359, 5.858, 23.649], [2.055, 0.765, 19.554], [8.756, 2.373, 18.677], [7.365, 3.051, 23.703], [0.448, 7.222, 19.714], [5.614, 3.371, 21.887], [0.371, 1.883, 19.833], [7.365, 8.3, 23.703], [3.864, 8.297, 23.702], [7.363, 4.488, 22.177], [2.028, 2.202, 18.037], [7.5, 8.684, 17.733], [5.475, 0.907, 19.57], [7.283, 10.354, 19.802], [2.114, 3.368, 21.882], [3.862, 3.048, 23.701], [1.768, 6.123, 15.908], [7.359, 0.609, 23.651], [9.102, 0.649, 21.692], [4.204, 2.651, 16.62], [5.774, 2.79, 18.96], [0.367, 3.047, 23.701], [2.11, 0.644, 21.691], [2.1, 6.027, 19.545], [7.351, 7.442, 19.688], [3.758, 7.32, 19.924], [0.192, 3.384, 18.432], [9.146, 7.542, 18.036], [0.462, 4.703, 20.06], [0.227, 5.776, 14.696], [0.365, 9.735, 22.175], [9.113, 8.623, 21.888], [5.609, 0.648, 21.691], [0.361, 0.606, 23.644], [3.864, 4.486, 22.174], [2.111, 5.894, 21.69], [9.408, 10.008, 17.958], [7.322, 4.862, 20.005], [5.614, 7.149, 23.276], [5.608, 5.897, 21.69], [5.693, 6.377, 19.637], [0.061, 3.088, 16.458], [0.393, 9.878, 20.039], [3.865, 0.606, 23.647], [5.397, 8.186, 18.221], [5.615, 8.622, 21.888], [3.868, 4.798, 19.943], [9.102, 5.898, 21.69], [3.724, 3.366, 18.458], [9.209, 0.66, 19.56], [9.114, 3.373, 21.888], [2.114, 1.899, 23.274], [0.404, 8.611, 18.228], [3.864, 5.855, 23.646], [8.673, 1.41, 14.492], [2.033, 4.757, 17.901], [9.211, 4.824, 18.154], [1.376, 10.079, 14.8], [0.304, 6.219, 12.666], [3.182, 2.197, 13.542], [3.684, 8.591, 18.591], [4.961, 6.745, 13.546], [10.322, 0.807, 12.892], [6.847, 2.281, 16.635], [2.78, 7.392, 14.781], [0.696, 8.135, 13.405], [7.065, 7.312, 16.382], [2.482, 4.404, 15.122], [5.892, 5.348, 17.867], [2.669, 4.023, 13.313], [2.322, 10.47, 12.397], [7.419, 10.035, 16.234], [0.439, 8.022, 16.177], [1.963, 2.048, 15.65], [4.004, 4.924, 12.762], [6.943, 10.11, 13.627], [3.27, 7.771, 12.187], [2.617, 8.892, 13.575], [9.371, 3.726, 14.698]]}, "notes_on_the_results": {"known_limit": "Where our DFT code holds a lanthanide's 4f shell in the core, it uses pslibrary's PAW files with an added f projector. That projector was set by agreement with VASP, so a repeat in VASP isn't wholly independent. "}, "run_times": ["melt and quench of 2 cells with the learned potential PET-MAD, 64 runs (166 atoms): 2,433 to 7,972 s each on 4 vCPUs (AMD EPYC, Intel Xeon).", "r²SCAN relaxation in our DFT code, 128 runs (166 atoms): 126 to 1,040 s each on 16 vCPUs (AMD EPYC, Intel Xeon).", "HSE06 single point in our DFT code, 4 runs (166 atoms): 474 to 921 s each on 16 vCPUs (AMD EPYC)."]}